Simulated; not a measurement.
{"step": "Ti(HI)NI* → TiNI* + HI*", "face": "TiN(100)", "about": "Part of a network of reactions for the thermal atomic layer deposition of TiN on itself. The slab was cut from the crystal at rev-vdW-DF2's lattice (a = 4.230 Å), and is 6.4 Å thick, with its lowest 50% of atoms held and N and Ti outermost. In rev-vdW-DF2 it had the lowest surface energy of 6 endings with the film's own formula, of 6 low-index faces that aren't polar, each in its smallest cell. In rev-vdW-DF2's tests of this slab with Cl, CO and an adatom, a finer k-mesh than the energies' moved an energy of adsorption by up to 0.03 eV (1.4%), a wider cell (where the site was the same) by 0.010 eV (0.5%), and more held layers by 0.12 eV (6.2%), where the percentages are of those energies' mean size. Its low work function can bring the program's warning of density in the vacuum, but 7.5 Å more vacuum moved the energies of NH₃, NH₂ and Br by under 0.001 eV (0.1% of their binding). Vibrations are taken on a rigid slab, so by the reduced mass the stretch of a bond to one of its N, other than H's, can be a quarter or more too low.", "method": "Plane-wave PAW DFT in our DFT code. rev-vdW-DF2 made the structures and vibrations, from starts that learned potentials proposed, and r²SCAN+rVV10, optB88-vdW and RPBE are single points on those structures. optB88-vdW is close kin to rev-vdW-DF2, so their agreement shows little, and RPBE has no dispersion, so it binds large fragments too weakly. A star marks what is adsorbed. Each fragment is alone in its cell on a clean face, where a film that grows is crowded and rough. Energies are electronic, with no zero-point energy unless they say so. The slab is Ti48N48, with its lowest 48 atoms held, in a cell of 1.07 nm² by 25 Å, with a dipole correction. Its k-mesh is 2×2 shifted for structures and 3×3 for energies, which are extrapolated from a Gaussian smearing of 0.2 eV. Each energy had a search for lower electronic states. rev-vdW-DF2's also tested for a magnet, and the other methods have spin only where it found one. Wavenumbers are with the slab held still, so by the reduced mass the stretch of a bond to one of its atoms is too low, by up to about half where that atom is much the lighter. Reactants and products are each at their lowest found, and apart, from runs that aren't among those timed here. Atoms count as bonded within 1.22 times the sum of their covalent radii plus 0.1 Å, and hollows of different stacking aren't told apart.", "search": "The learned potential PET-MAD began 18 scans and 40 guesses with the bonds half made, and refined the lowest, which it also tried at 24 other places. Another learned potential climbed from 32 copies of the lowest tops. DFT tried 3 of the lowest paths, and a lower one may exist. Moves between sites and conformers are taken to be faster than the step. One calculator jumped between all these structures, which is the likely cause of any warning on its trajectory's energy.", "known_errors": ["Against 15 barriers of small molecules on Ru, Rh, Ir and NiAl, derived from measurements (three are those of functionals that match molecular beams, one of them RPBE), the mean absolute error was 0.41 eV (46% of the mean size) in rev-vdW-DF2, 0.50 (55%) in r²SCAN+rVV10, 0.35 (39%) in optB88-vdW and 0.16 (18%) in RPBE. On average rev-vdW-DF2 put the 7 from the gas 0.56 eV (77%) too low, the 5 splittings on the surface 0.29 eV (31%) too low and the 3 recombinations 0.28 eV (22%) too high. In rev-vdW-DF2, 29 differences between them of over 0.2 eV (0.87 on average) were 58% off, and 86% had the right sign. So rev-vdW-DF2 missed our pass mark (0.2 eV and 25%, with differences under 50% off and 85% right in sign). RPBE met it. Trends between faces are barely tested. No measured case had a halogen, a precursor or a large ligand, or was on Mo or a silicide.", "In all 26 whole reactions that were checked against tabulated enthalpies (of metal halides, carbonyls and RuO₄), all four methods put the way from the gaseous precursor to the film too far uphill, by a mean 1.6 to 1.9 eV a molecule (47% to 57% of the mean size). Their spread doesn't show this error, and how it's shared among the steps is unknown.", "A random 162 steps were searched again on PET-MAD alone, about three times as hard and from another seed. In rev-vdW-DF2 its top was over 0.1 eV lower (about 14% of a typical barrier) in 24, and that much higher in 11. Only 10 of the lower ones were converged saddles that lead to the products, and those were at most 0.5 eV lower.", "As a test of the program alone, VASP made r²SCAN+rVV10 single points on the same structures for 1099 steps of smaller fragments without spin. Its barriers differed from our DFT code's by a mean 0.004 eV (0.6% of their mean size), and by at most 0.03."], "outcome": "The top is a saddle that was converged on DFT's forces, with a negative curvature along its mode. DFT relaxations from its two sides gave the structures before and after it. Those could stop at 0.05 eV/Å, so either may be a shelf and no true minimum.", "top_above_the_reactants_eV": {"rev-vdW-DF2": 0.4, "r²SCAN+rVV10": 0.36, "optB88-vdW": 0.39, "RPBE": 0.42, "range": "0.06 eV, 15% of their mean size (0.04 eV without RPBE)"}, "reaction_energy_eV": {"rev-vdW-DF2": 0.44, "r²SCAN+rVV10": 0.32, "optB88-vdW": 0.42, "RPBE": 0.36, "range": "0.12 eV, 31% of their mean size (0.12 eV without RPBE)", "signs": "agree"}, "rates": {"about": "By transition-state theory, at kT/h over the highest in free energy of the top and the two sides, with no tunnelling, diffusion or count of equivalent paths. Where two fragments meet, a constant is per site, and is to be multiplied by both coverages. The adsorbate's atoms vibrate harmonically on a rigid slab, with imaginary modes and those under 50 cm⁻¹ raised to that, which understates the entropy of what is loosely bound.", "°C": [200, 300, 400], "forward": {"rev-vdW-DF2_zero_point_change_to_the_top_eV": 0.0, "rev-vdW-DF2_prefactor_over_the_top_at_300_°C_per_s": "3.9e+12", "log10_rate_constant_per_s": {"rev-vdW-DF2": [8.3, 9.1, 9.6], "r²SCAN+rVV10": [8.8, 9.5, 9.9], "optB88-vdW": [8.4, 9.1, 9.7], "RPBE": [8.1, 8.9, 9.5], "range": [0.7, 0.6, 0.4], "range_without_RPBE": [0.5, 0.4, 0.3]}}, "backward": {"rev-vdW-DF2_zero_point_change_to_the_top_eV": -0.02, "rev-vdW-DF2_prefactor_over_the_top_at_300_°C_per_s": "1.0e+12", "log10_rate_constant_per_s": {"rev-vdW-DF2": [12.6, 12.5, 12.5], "r²SCAN+rVV10": [11.8, 11.9, 11.9], "optB88-vdW": [12.5, 12.4, 12.4], "RPBE": [11.7, 11.7, 11.8], "range": [0.9, 0.8, 0.7], "range_without_RPBE": [0.8, 0.6, 0.6]}}}, "in_rev-vdW-DF2": {"apart": {"Ti(HI)NI*": "Ti to 1 N and 4 Ti; I to 1 Ti; N to 1 Ti", "TiNI*": "Ti to 1 N and 4 Ti; I to 1 Ti; N to 1 Ti", "HI*": "I to 1 Ti"}, "along_the_path": {"before": {"eV_against_the_top_on_the_structures_mesh": -0.4, "parting_Ti1–I2_Å": 2.77, "bonded": "Ti to 1 N and 4 Ti; I to 1 Ti; N to 1 Ti"}, "top": {"eV_against_the_top_on_the_structures_mesh": 0.0, "parting_Ti1–I2_Å": 3.8, "bonded": "Ti to 1 N and 4 Ti; I to 1 Ti (×2); N to 1 Ti"}, "after": {"eV_against_the_top_on_the_structures_mesh": -0.01, "parting_Ti1–I2_Å": 4.32, "bonded": "Ti to 1 N and 4 Ti; I to 1 Ti (×2); N to 1 Ti"}}, "at_the_top": {"bonds_to_the_slab_Å": {"Ti1–N(s)": [1.97], "Ti1–Ti(s)": [2.76, 3.02, 3.12, 3.24], "I2–Ti(s)": [3.28], "I4–Ti(s)": [3.07], "N5–Ti(s)": [1.9]}, "own_bonds_Å": {"I2–H3": 1.69, "Ti1–I4": 2.72, "Ti1–N5": 1.72}, "bader_charge_e": -0.51, "bader_charges_e": {"Ti1": 1.42, "I2": -0.07, "H3": -0.09, "I4": -0.6, "N5": -1.17}, "work_function_eV": {"clean": 3.17, "with_it": 3.96}, "d_band_centre_of_the_bonded_atoms_when_clean_eV": 0.79, "moment_of_the_cell_μB": 0.61, "largest_move_of_a_slab_atom_Å": 0.32, "wavenumbers_cm-1": "29i 23 31 52 56 72 172 198 218 235 271 306 551 828 1742", "structure_Å": "Ti1 0.00 0.00 2.04; I2 -3.49 1.17 2.99; H3 -4.63 1.71 4.12; I4 2.31 1.12 2.97; N5 0.28 -1.70 2.03; Ti(s) -0.38 2.35 -0.15; Ti(s) 2.21 0.65 -0.06; Ti(s) -2.10 -0.23 -0.11; Ti(s) 0.47 -1.96 0.16; N(s) 0.05 0.21 0.09; Ti(s) -4.52 1.45 -0.12"}}, "notes": ["In rev-vdW-DF2 the top lies below the reactants or the products, so the barrier is only the rise to the higher of those."], "run_times": ["a search for a fragment's poses with the learned potential PET-MAD (101 atoms): 380 s on 16 vCPUs (AMD EPYC).", "a search for a step's saddles with the learned potential PET-MAD (101 atoms): 1,353 s on 16 vCPUs (AMD EPYC).", "rev-vdW-DF2 search for a saddle and its ends in our DFT code, with the learned potential PET-MAD choosing the steps, 2 runs (101 atoms): 2,051 to 5,363 s each on 16 vCPUs (AMD EPYC, Intel Xeon).", "rev-vdW-DF2 relaxation of a slab in our DFT code (96 atoms): 72 s on 16 vCPUs (Intel Xeon).", "rev-vdW-DF2 single point on a slab in our DFT code, with a search for lower electronic states, 2 runs (96 atoms): 53 to 339 s each on 16 vCPUs (AMD EPYC, Intel Xeon).", "r²SCAN+rVV10 single point on a slab in our DFT code, with a search for lower electronic states (96 atoms): 141 s on 16 vCPUs (AMD EPYC).", "optB88-vdW single point on a slab in our DFT code, with a search for lower electronic states (96 atoms): 53 s on 16 vCPUs (AMD EPYC).", "RPBE single point on a slab in our DFT code, with a search for lower electronic states (96 atoms): 125 s on 16 vCPUs (Intel Xeon).", "searches for saddles and their ends with a learned potential, and not DFT (101 atoms): 32 s on one shared H100.", "rev-vdW-DF2 single point on a slab in our DFT code, with a search for lower electronic states (101 atoms): 924 s on 32 vCPUs (Intel Xeon).", "r²SCAN+rVV10 single point on a slab in our DFT code, with a search for lower electronic states (101 atoms): 375 s on 32 vCPUs (AMD EPYC).", "optB88-vdW single point on a slab in our DFT code, with a search for lower electronic states (101 atoms): 286 s on 32 vCPUs (AMD EPYC).", "RPBE single point on a slab in our DFT code, with a search for lower electronic states (101 atoms): 280 s on 32 vCPUs (AMD EPYC).", "rev-vdW-DF2 force constants of an adsorbate by finite differences in our DFT code (101 atoms): 813 s on 16 vCPUs (AMD EPYC)."]}